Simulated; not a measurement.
{"formula": "LiSr3FeO6", "space_group": "R-3c", "property": "relaxed structure and formation energy", "method": {"name": "r²SCAN+U (U = 2.5 eV on Fe)", "program": "dft", "known_error": "On oxides and halides with a U in our tests, it missed measured formation enthalpies by 0.03 eV per atom and volumes by 1% on average. Its competing phases and elements may have used any of our builds. Put on one zero, their energies agreed within 0.13 meV per atom in nine of ten, but about one magnetic run in fifty ended in another state."}, "notes": ["A learned potential took the relaxation's first steps, and DFT finished it. No distortion of lower symmetry was looked for, except any that an order of spins or orbitals brings, so the crystal may be unstable against one.", "The hull is built from a list of measured and predicted phases of these elements, in the same method. Most of those were relaxed by a learned potential and then loosely by DFT, which in a few left the potential's cell as it was.", "The energies of the metals with a U, and of O₂, F₂ and Cl₂, each have a shift that is fitted to measured formation enthalpies.", "The formation energy is relative to bcc Li, fcc Sr (ferromagnetic in r²SCAN, unlike the real metal; the moments lower that metal by about 8 meV per Sr atom), Fe's fitted energy and O₂'s fitted energy.", "Our list of phases has no other structure of this formula, so none was compared.", "In our tests on oxides, the gap in r²SCAN with a U missed measured ones by 0.5 eV on average, and was about as often too wide as too narrow.", "r²SCAN+U can choose the wrong magnetic order, or give one to a crystal that really has none."], "values": {"formation_energy_eV_per_atom": -2.468, "energy_above_hull_meV_per_atom": 0, "band_gap_eV": 1.62, "gap_is_direct": false, "least_direct_gap_eV": 1.69, "density_g_per_cm3": 4.92, "volume_Å3_per_atom": 12.93, "magnetic_order": "antiferromagnetic", "kind_of_order_is_decided_in_this_method": true, "net_moment_μB_per_formula_unit": 0.0, "dimensions_of_bonding": 3, "is_polar": false, "nearest_neighbours_Å": {"Fe–O": 1.88, "Li–O": 2.21, "Sr–O": 2.5}, "neighbours": {"Li": "6 O at 2.21 Å [distorted LiO₆ trigonal prism]", "Sr": "8 O at 2.50 to 2.70 Å", "Fe": "6 O at 1.88 Å [FeO₆ octahedron]", "O": "1 Fe at 1.88 Å, 1 Li at 2.21 Å and 4 Sr at 2.50 to 2.70 Å"}, "shortest_distances_of_other_pairs_Å": {"Li–Fe": 2.73, "Sr–Fe": 3.18, "Li–Sr": 3.42, "Sr–Sr": 3.55}, "lowest_mixture_of_other_formulas": [{"formula": "Sr2FeO4", "space_group": "I4/mmm", "share_of_atoms": 0.636, "formation_energy_eV_per_atom": -2.517, "structure_is_from": "the Materials Project"}, {"formula": "Li2O", "space_group": "Fm-3m", "share_of_atoms": 0.136, "formation_energy_eV_per_atom": -2.031, "structure_is_from": "the Materials Project"}, {"formula": "SrO2", "space_group": "C2/c", "share_of_atoms": 0.136, "formation_energy_eV_per_atom": -2.196, "structure_is_from": "OQMD"}, {"formula": "SrO", "space_group": "Fm-3m", "share_of_atoms": 0.091, "formation_energy_eV_per_atom": -3.05, "structure_is_from": "the Materials Project"}], "energy_above_that_mixture_meV_per_atom": -12}, "structure": {"cell": {"a": 9.501, "c": 10.916}, "sites": [["Li", "6a", 0, 0, 0.25], ["Sr", "18e", 0.3598, 0, 0.25], ["Fe", "6b", 0, 0, 0], ["O", "36f", 0.0194, 0.1684, 0.3974]], "relaxed_in": "r²SCAN+U (U = 2.5 eV on Fe)", "before_relaxation": {"source": "a guess, made by putting other elements into another crystal's structure, and relaxing or resizing it with learned potentials", "space_group": "R-3c", "cell": {"a": 9.487, "c": 10.919}, "sites": [["Li", "6a", 0, 0, 0.25], ["Sr", "18e", 0.3594, 0, 0.25], ["Fe", "6b", 0, 0, 0], ["O", "36f", 0.0182, 0.1673, 0.3977]]}}, "notes_on_the_results": {"notes": ["Through its 6 O, Li shares faces with 2 Fe, edges with 9 Sr, and corners with 6 Sr. Through its 8 O, Sr shares faces with 4 Sr and 2 Fe, edges with 3 Li and 4 Sr, and corners with 2 Li, 4 Sr and 2 Fe. Through its 6 O, Fe shares faces with 2 Li and 6 Sr, and corners with 6 Sr.", "The SrO₂ in the mixture lies 9 meV per atom below a measured form, which is in space group I4/mmm (COD 1010114).", "The relaxed crystal is itself among the listed phases, one built by analogy with a form of LiSr₃RuO₆.", "Occupations of the d shells' natural orbitals, out of 1 for each spin, with U = 2.5 eV on Fe: Fe, majority 1.00 × 3, 0.70 × 2 and minority 0.44 × 2, 0.21 × 2, 0.19.", "The band gap is indirect, from the zone-boundary point k = (0.5, 0.5, 0) to Γ. The least direct gap lies at the zone-boundary point k = (0.5, 0.5, 0). Here k is in the reciprocal axes of the conventional cell."]}, "run_times": {"relaxation_and_ground_state": ["The learned potential PET-OMat, first guess at the structure, which DFT may not use (22 atoms): 8 s on 4 vCPUs (AMD EPYC).", "r²SCAN+U single point, 9 runs (spin-polarised): from 10 s (22 atoms, 3×3×3 k-mesh, light settings) to 24 s (22 atoms, 54 k-points) on 4 vCPUs, summing to 2.5 min.", "r²SCAN+U single point, 9 runs (spin-polarised): from 6 s (44 atoms, 10 k-points, light settings) to 20 s (44 atoms, 3×3×3 k-mesh, light settings) on 16 vCPUs, summing to 1.9 min.", "r²SCAN+U relaxation (22 atoms, 54 k-points, spin-polarised, 5 steps): 22 s on 16 vCPUs (Intel Xeon).", "r²SCAN+U single point (22 atoms, 3×3×3 k-mesh, light settings): 9 s on 4 vCPUs (AMD EPYC).", "r²SCAN+U single point with band energies, 2 runs (22 atoms, 128 k-points, spin-polarised): 21 s (bands at 36 k-points) and 24 s (bands at 55 k-points) on 16 vCPUs (AMD EPYC).", "Together these used 59 vCPU-minutes."]}}